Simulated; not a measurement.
{"formula": "Sc2IrAl8", "space_group": "P4/mmm", "property": "relaxed structure and formation energy", "method": {"name": "r²SCAN", "program": "dft", "known_error": "On alloys and other crystals with few anions or none in our tests, it missed measured formation enthalpies by 0.05 eV per atom and volumes by 1.5% on average. Its competing phases and elements may have used one too. Put on one zero, their energies agreed within 0.13 meV per atom in nine of ten, but about one magnetic run in fifty ended in another state."}, "notes": ["A learned potential took the relaxation's first steps, and DFT finished it. No distortion of lower symmetry was looked for, except any that an order of spins or orbitals brings, so the crystal may be unstable against one.", "The values with spin–orbit coupling rest on a further run, with no atom moved. All the others leave it out.", "The hull is built from a list of measured and predicted phases of these elements, in the same method. Most of those were relaxed by a learned potential and then loosely by DFT, which in a few left the potential's cell as it was.", "In our tests the cohesive energies of 22 transition metals missed by 0.4 eV per atom on average, and a compound carries its elements' errors in proportion.", "The states at the Fermi level are averaged over about 0.1 eV.", "A label such as Al1 counts that element's sites, in the structure's order.", "The formation energy is relative to hcp Sc (ferromagnetic in r²SCAN, unlike the real metal; the moments lower it by about 40 meV per atom), fcc Ir and fcc Al.", "Our list of phases has no other structure of this formula, so none was compared."], "structure": {"cell": {"a": 4.166, "c": 10.824}, "sites": [["Sc", "2g", 0, 0, 0.3122], ["Ir", "1a", 0, 0, 0], ["Al", "2e", 0, 0.5, 0.5], ["Al", "2h", 0.5, 0.5, 0.31], ["Al", "4i", 0, 0.5, 0.1269]], "relaxed_in": "r²SCAN", "before_relaxation": {"source": "a calculated one from the Alexandria database", "space_group": "P4/mmm", "cell": {"a": 4.193, "c": 10.842}, "sites": [["Sc", "2g", 0, 0, 0.3123], ["Ir", "1a", 0, 0, 0], ["Al", "2e", 0, 0.5, 0.5], ["Al", "2h", 0.5, 0.5, 0.3103], ["Al", "4i", 0, 0.5, 0.1268]]}}, "values": {"formation_energy_eV_per_atom": -0.61, "energy_above_hull_meV_per_atom": 7, "cohesive_energy_eV_per_atom": 4.6, "band_gap_eV": 0.0, "states_at_fermi_level_per_eV_per_atom": 0.3, "unenhanced_sommerfeld_coefficient_mJ_per_K2_per_mol_of_atoms": 0.7, "density_g_per_cm3": 4.4, "volume_Å3_per_atom": 17.08, "magnetic_order": "none", "formation_energy_with_spin_orbit_eV_per_atom": -0.607, "band_gap_with_spin_orbit_eV": 0.0, "states_at_fermi_level_with_spin_orbit_per_eV_per_atom": 0.29, "dimensions_of_bonding": 3, "is_polar": false, "nearest_neighbours_Å": {"Ir–Al": 2.5, "Al–Al": 2.75, "Sc–Al": 2.89}, "neighbours": {"Sc": "12 Al (4 at 2.89, 4 at 2.91 and 4 at 2.95 Å) and 1 Ir at 3.38 Å", "Ir": "8 Al at 2.50 Å and 2 Sc at 3.38 Å", "Al1": "4 Sc at 2.91 Å and 8 Al (4 at 2.93 and 4 at 2.95 Å) [cuboctahedron]", "Al2": "8 Al (4 at 2.87 and 4 at 2.93 Å) and 4 Sc at 2.95 Å [cuboctahedron]", "Al3": "2 Ir at 2.50 Å (113° apart), 7 Al (1 at 2.75, 2 at 2.87 and 4 at 2.95 Å) and 2 Sc at 2.89 Å"}, "lowest_mixture_of_other_formulas": [{"formula": "ScAl3", "space_group": "Pm-3m", "share_of_atoms": 0.554, "formation_energy_eV_per_atom": -0.481, "structure_is_from": "the Materials Project"}, {"formula": "Sc2Ir3Al9", "space_group": "Cmcm", "share_of_atoms": 0.303, "formation_energy_eV_per_atom": -0.897, "structure_is_by_analogy": true}, {"formula": "Ir2Al9", "space_group": "P2_1/c", "share_of_atoms": 0.143, "formation_energy_eV_per_atom": -0.549, "structure_is_from": "the Materials Project"}], "energy_above_that_mixture_meV_per_atom": 7}, "notes_on_the_results": {"notes": ["The relaxed crystal is itself among the listed phases, one from Alexandria.", "No lower state came from starting with parallel or opposed spins."]}, "run_times": {"relaxation_and_ground_state": ["The learned potential PET-MAD, first guess at the structure, which DFT may not use (11 atoms): 13 s on 4 vCPUs (AMD EPYC).", "r²SCAN single point, 8 runs (11 atoms): from 9 s (196 k-points, light settings) to 20 s (196 k-points, spin-polarised, light settings) on 4 vCPUs (AMD EPYC), summing to 1.8 min.", "r²SCAN single point, 4 runs (22 atoms, spin-polarised, light settings): from 8 s (100 k-points) to 15 s (108 k-points) on 16 vCPUs (AMD EPYC), summing to 41 s.", "r²SCAN relaxation, 2 runs (11 atoms, 5 steps): 10 s (196 k-points) and 12 s (486 k-points) on 16 vCPUs (AMD EPYC).", "r²SCAN single point with band energies (11 atoms, 256 k-points, bands at 126 k-points): 8 s on 16 vCPUs (AMD EPYC).", "r²SCAN single point with density of states (11 atoms, 147 k-points, 1,176-point k-mesh for the density of states): 9 s on 16 vCPUs (AMD EPYC).", "r²SCAN+SOC single point with density of states (11 atoms, 147 k-points, 1,176-point k-mesh for the density of states): 16 s on 16 vCPUs (AMD EPYC).", "Together these used 34 vCPU-minutes."]}}